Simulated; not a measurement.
{"subject": "Diffusion of one Mo adatom on Ta(110) with Ti in a quarter of its top layer", "series": ["Adatoms on Ta(110) with Ti in a quarter of its top layer, in which the adatom changes", "Mo adatoms on Ta(110), with a solute in a quarter of its top layer, in which the solute changes"], "substrate": "The cell has Ta₆₀Ti₄ and one adatom, in 11.37 × 11.37 Å at 109°, and is 22.4 Å high. It was cut from the bcc crystal (a = 3.281 Å in PBEsol), with close-packed rows along x, and its lowest 32 atoms are held. The added element's arrangement is a chosen model, p(2×2), and wasn't compared with others, such as mixed, clustered or misfitted ones. The clean slab was relaxed in each semilocal method, also from one random shake, which found nothing lower by over 0.02 eV. No other reconstruction was tried, whatever the real face does.", "method": {"PBEsol": "Plane-wave PAW in the DFT code, with a cutoff of 420 eV (the middle of a smooth one), 3 × 3 k-points centred on Γ, Gaussian smearing of 0.15 eV extrapolated to zero, and a dipole correction. Sites and saddles were run without spin, unless a test of each found a lower magnetic state. Each site and saddle is converged to 0.03 eV/Å on DFT's own forces, and each saddle's DFT curvature along its path is negative or nearly zero, unless a doubt says otherwise. Forces had an SCF tolerance of 1e-6 eV an atom, which is looser than the default. Each energy had the default, and the program's search for lower electronic states. In a magnetic slab that search keeps the order of the slab's moments.", "r²SCAN+rVV10": "Converged in the same way at its own lattice constant (+0.4%), with a cutoff of 450 eV. Its points began at PBEsol's, and it had no search of its own for other sites or paths.", "RPBE": "Converged in the same way at its own lattice constant (+1.8%), with a cutoff of 420 eV. Its points began at PBEsol's, and it had no search of its own for other sites or paths.", "search": "The learned potential PET-MAD-S v1.6.0 and then PET-OMAD-S v1.0.0, corrected to this case's 27 PBEsol points, proposed the structures. From 13 unlike places it found 2 sites and traced 4 paths between sites, and 5 exchanges with one surface atom, of which DFT followed the lowest if it came within about 0.6 eV of the hops. Every energy here is DFT's, but which sites a saddle joins, and the stability of each point in other directions, rest on that corrected potential. An exchange that DFT didn't follow can still end far below the adatom's lowest site.", "left_out": "The energies have no zero-point or thermal part, and no spin–orbit coupling. The cell is neutral, and the surface has no defects but those named."}, "known_errors": ["No measurement on a strained, capped, alloyed or partly covered metal was compared. Against 87 measured barriers on flat faces, mostly of metals, r²SCAN+rVV10's median error is 26% (0.08 eV), more often too high than too low, which misses our mark of 20%. Between cases that share an adatom or a substrate and differ by over 0.1 eV, it has the right order in 169 of 186 pairs, with a mean error of 47% of the mean difference. The measurements have errors too, and those of different laboratories sometimes differ severalfold. On the 67 that all three have, the median errors are 25% in r²SCAN+rVV10, 26% in PBEsol and 19% in RPBE.", "Against 26 measured adsorption energies of metal atoms, nearly all on metals, r²SCAN+rVV10's median error is 26% (0.53 eV; always guessing the measured median gives 15%), and it binds too strongly in 21. That misses our mark of 10%.", "A harder search from other starts, begun on another potential, was made for 24 random cases of this sort. It changed none of 31 barriers by over 0.03 eV, and 2 more had a value in only one of the searches. Rearranged structures are only met by chance, and it met one over 0.1 eV below the usual search's lowest in 1 of those cases. In one its lowest site was 1.6 eV (20%) higher.", "In 15 random cases on flat metals, two more layers with a finer k-mesh and more vacuum changed barriers by a mean of 0.01 eV (2% of their mean size) and at most 0.03 eV, and adsorption energies by a mean of 0.04 eV (1% or less of their mean size) and at most 0.14 eV. In 1 case the larger cell gave no barrier. In one more the two cells' lowest sites were unlike structures, 2.8 eV apart.", "In 11 random cases on flat metals, a wider cell changed barriers by a mean of 0.01 eV (3% of their mean size) and at most 0.07 eV, and adsorption energies by a mean of 0.04 eV (1% of their mean size) and at most 0.11 eV. In one more the two cells' lowest sites were unlike structures, 1.1 eV apart."], "meanings": "An adsorption energy is from the clean slab and the free atom, and is negative where the atom binds. A barrier for hopping is the highest saddle on the lowest route that was found from the adatom's lowest site to a copy of it, less that site's energy. A structure counts as rearranged, and not as a site, if an atom of the slab has left its place, or if the adatom lies over 2 Å below where it would touch the slab from above (by covalent radii).", "doubts": ["Some of these results are doubtful; see the notes after them."], "energies_eV": {"barrier for hopping, in the easiest direction": {"PBEsol": 0.697, "r²SCAN+rVV10": 0.695, "RPBE": 0.668}, "adsorption energy": {"PBEsol": -5.856, "r²SCAN+rVV10": -4.758, "RPBE": -4.686}}, "agreement_between_methods": ["The barrier for hopping spans 0.029 eV among these 3 methods, or 4% of their mean size.", "The adsorption energy spans 1.170 eV among these 3 methods, or 23% of their mean size.", "They agree on the sign of each energy that more than one of them gives."], "rates_per_second": {"about": "At 25, 100, 250 and 400 °C, for crossing one copy of that saddle from the site that its barrier counts from, by transition-state theory with no tunnelling or recrossing. Every method takes PBEsol's prefactors, which treat the adatom alone, on a held slab, as a quantum harmonic oscillator. The prefactors haven't been checked against measurements, and an error of 0.1 eV in a barrier changes a rate 49-fold at 25 °C and 5.6-fold at 400 °C.", "hopping, in the easiest direction": {"prefactor": "2.3e12, 2.3e12, 2.3e12, 2.3e12 (from vibrations of 2.3, 3.7 and 6.4 THz at the site, and 3.7 and 6.6 THz across the saddle)", "PBEsol": "3.8e0, 8.8e2, 4.4e5, 1.4e7", "r²SCAN+rVV10": "4.1e0, 9.3e2, 4.6e5, 1.4e7", "RPBE": "1.2e1, 2.2e3, 8.3e5, 2.3e7", "fastest_over_slowest": "3.1, 2.5, 1.9, 1.6"}}, "routes_in_PBEsol": {"barrier for hopping, in the easiest direction": "Routes of this height span the whole plane. On the corrected potential one of them has 2 moves, of 2.7 and 3.0 Å, and advances by (-5.7, 0.0) Å."}, "sites_and_saddles_in_PBEsol": {"lowest site": {"place": "0.2 Å from a long bridge (the lattice's own site)", "nearest_neighbours_A": "2 Ta at 2.45, 1 Ta at 2.67", "height_over_the_clean_slab's_outermost_atom_A": 1.65, "most_displaced_atom_of_the_slab": "Ti, by 0.14 Å", "adatom's_Bader_charge_e": -0.54, "adatom's_Hirshfeld_moment_muB": 0.0, "change_in_the_work_function_eV": -0.27, "atoms_around_the_adatom_A": "Mo 0.00 0.00 0.00; Ta 1.14 1.28 -1.75; Ta -0.83 -1.50 -1.75; Ta -1.78 1.26 -1.55; Ti 2.01 -1.42 -1.51; Ta 0.15 -0.11 -3.95"}, "saddle of the hop": {"energy_over_the_lowest_site_eV": 0.697, "place": "0.2 Å from a short bridge", "nearest_neighbours_A": "1 Ta at 2.38, 1 Ta at 2.41", "height_over_the_clean_slab's_outermost_atom_A": 1.78, "most_displaced_atom_of_the_slab": "Ti, by 0.19 Å", "adatom's_Bader_charge_e": -0.44, "adatom's_Hirshfeld_moment_muB": 0.0, "change_in_the_work_function_eV": -0.29, "adatom's_rough_share_of_the_motion_along_the_path": 0.88, "atoms_around_the_adatom_A": "Mo 0.00 0.00 0.00; Ta -0.29 1.45 -1.86; Ta 0.74 -1.38 -1.83; Ti -2.05 -1.15 -1.70; Ta 2.49 1.30 -1.71; Ta -3.16 1.40 -1.78"}, "other site 1": {"energy_over_the_lowest_site_eV": 0.166, "place": "a long bridge (the lattice's own site)", "nearest_neighbours_A": "1 Ti at 2.38, 1 Ta at 2.46, 2 Ta at 2.71", "height_over_the_clean_slab's_outermost_atom_A": 1.57, "most_displaced_atom_of_the_slab": "Ti, by 0.16 Å", "adatom's_Bader_charge_e": -0.56, "adatom's_Hirshfeld_moment_muB": 0.0, "change_in_the_work_function_eV": -0.26, "atoms_around_the_adatom_A": "Mo 0.00 0.00 0.00; Ti -0.96 -1.36 -1.70; Ta 1.05 1.49 -1.65; Ta -1.84 1.35 -1.46; Ta 1.88 -1.29 -1.46; Ta 0.05 0.07 -3.86"}}, "clean_surface": {"work_function_eV": {"PBEsol": 4.75, "r²SCAN+rVV10": 4.79, "RPBE": 4.51}, "top_layer's_d_band_centre_from_the_Fermi_level_eV": {"PBEsol": {"Ta": 1.14, "Ti": 1.35}}, "largest_Hirshfeld_moment_of_an_atom_muB": {"PBEsol": 0.0, "r²SCAN+rVV10": 1.17, "RPBE": 0.0}}, "free_atom": {"moment_muB": {"PBEsol": 6.0, "r²SCAN+rVV10": 6.0, "RPBE": 6.0}}, "notes_on_the_results": {"doubts": ["The clean slab is magnetic in r²SCAN+rVV10 (up to 1.17 μB on an atom), but not in PBEsol and RPBE. That magnetism may be an error of the functional, which its values then carry."]}, "run_times": ["r²SCAN+rVV10 relaxation of a bulk metal in the DFT code (1 atoms): 12 s on 8 vCPUs (AMD EPYC).", "r²SCAN+rVV10 relaxation of a clean slab (64 atoms): 2,977 s on 16 vCPUs (AMD EPYC).", "PBEsol relaxation of a bulk metal in the DFT code (1 atoms): 8 s on 8 vCPUs (AMD EPYC).", "PBEsol relaxation of a clean slab, 2 runs (64 atoms): 382 to 608 s each on 16 vCPUs (AMD EPYC, Intel Xeon).", "search for sites and paths on the learned potential PET-MAD-S v1.6.0 (65 atoms): 393 s on 8 vCPUs (AMD EPYC).", "PBEsol single points that steer the search in the DFT code, 6 runs (65 atoms): 113 to 699 s each on 16 vCPUs (AMD EPYC, AMD EPYC 9755, Intel Xeon).", "search for sites and paths on the learned potential PET-OMAD-S v1.0.0, corrected to the DFT points so far, 4 runs (65 atoms): 264 to 408 s each on 8 vCPUs (AMD EPYC, Intel Xeon).", "PBEsol points that settle a minimum, and its search for lower states, in the DFT code, 2 runs (65 atoms): 587 to 1,324 s each on 16 vCPUs (AMD EPYC 9755, Intel Xeon).", "PBEsol points that settle a saddle, and its search for lower states, in the DFT code, 2 runs (65 atoms): 587 to 1,272 s each on 16 vCPUs (AMD EPYC, AMD EPYC 9755).", "PBEsol single point of a clean slab, with the search for lower states, in the DFT code (64 atoms): 521 s on 16 vCPUs (AMD EPYC).", "PBEsol states of a free atom in the DFT code (1 atoms): 10 s on 8 vCPUs (AMD EPYC).", "PBEsol single points for the adatom's vibrations in the DFT code, 2 runs (65 atoms): 336 to 510 s each on 16 vCPUs (AMD EPYC).", "r²SCAN+rVV10 single point of a clean slab, with the search for lower states, in the DFT code (64 atoms): 1,190 s on 16 vCPUs (Intel Xeon).", "r²SCAN+rVV10 states of a free atom in the DFT code (1 atoms): 25 s on 8 vCPUs (AMD EPYC).", "r²SCAN+rVV10 points that settle a minimum, and its search for lower states, in the DFT code, 2 runs (65 atoms): 3,294 to 4,905 s each on 16 vCPUs (AMD EPYC).", "r²SCAN+rVV10 points that settle a saddle, and its search for lower states, in the DFT code, 2 runs (65 atoms): 3,635 to 4,807 s each on 16 vCPUs (AMD EPYC, Intel Xeon).", "RPBE relaxation of a bulk metal in the DFT code (1 atoms): 9 s on 8 vCPUs (AMD EPYC).", "RPBE relaxation of a clean slab, 2 runs (64 atoms): 286 to 1,716 s each on 16 vCPUs (Intel Xeon).", "RPBE single point of a clean slab, with the search for lower states, in the DFT code (64 atoms): 884 s on 16 vCPUs (Intel Xeon).", "RPBE states of a free atom in the DFT code (1 atoms): 9 s on 8 vCPUs (AMD EPYC).", "RPBE points that settle a minimum, and its search for lower states, in the DFT code, 2 runs (65 atoms): 602 to 836 s each on 16 vCPUs (AMD EPYC).", "RPBE points that settle a saddle, and its search for lower states, in the DFT code, 2 runs (65 atoms): 738 to 2,041 s each on 16 vCPUs (AMD EPYC, AMD EPYC 9755)."]}